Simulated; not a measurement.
{"formula": "Rb2TbDyS4", "space_group": "P2/m", "property": "refractive index and optical absorption", "method": {"name": "r²SCAN+rVV10 by independent particles, moved to HSE06's gap, without excitons, local fields, phonons or spin–orbit coupling", "program": "our DFT code", "known_error": "We have no test with 4f electrons held in the core, and in our tests on 54 other crystals with direct gaps over 1.2 eV, it missed the refractive index measured below the gap by 3% on average."}, "notes": ["The 4f electrons of Tb and Dy are held in the core, so every transition from or to them is missing, and the real crystal can absorb light below these onsets.", "The onsets share the error of HSE06's gap. In our tests on six semiconductors with 4f electrons in the core, HSE06's gap was narrower than the measured one, mostly an edge of absorption, by 0.35 eV on average and by up to 0.6.", "The remaining notes are on the crystal's structure and ground state.", "Tb and Dy are calculated as trivalent, with their 4f electrons held in the core, so those moments and levels are left out. Their PAW files are pslibrary's, regenerated with an added f projector that was set by agreement with VASP.", "The gap in r²SCAN+rVV10 is usually too narrow, but the 4f levels that are left out, above all Pr's and Tb's, can really lie inside a wide gap, and make the real one narrower still."], "structure": {"cell": {"a": 7.01, "b": 4.048, "c": 7.962, "beta": 107.07}, "sites": [["Rb", "1a", 0, 0, 0], ["Rb", "1e", 0.5, 0.5, 0], ["Tb", "1f", 0, 0.5, 0.5], ["Dy", "1g", 0.5, 0, 0.5], ["S", "2m", 0.2326, 0, 0.6944], ["S", "2n", 0.2699, 0.5, 0.3061]], "relaxed_in": "r²SCAN+rVV10", "starting_structure": "a calculated one from the Alexandria database"}, "values": {"refractive_index_at_long_wavelengths": 2.16, "electronic_permittivity": 4.65, "refractive_index_at_589_nm": 2.26, "refractive_index_at_589_nm_by_polarisation": {"perpendicular to the ab plane": 2.18, "along a": 2.29, "along b": 2.29}, "birefringence_at_long_wavelengths": 0.089, "birefringence_at_589_nm": 0.112, "abbe_number": 15, "onset_of_direct_absorption_at_1_per_μm_eV": 3.81, "onset_above_band_gap_eV": 0.62, "onset_of_direct_absorption_at_10_per_μm_eV": 3.88, "direct_absorption_at_589_nm_per_μm": 0, "efficiency_of_an_ideal_solar_cell_0.5_μm_thick_by_direct_absorption_percent": 0.2}, "ground_state": {"method": "r²SCAN+rVV10", "program": "our DFT code", "energy_above_hull_meV_per_atom": 0, "magnetic_order_without_4f_moments": "none"}, "notes_on_the_results": {"notes": ["Every transition is moved up by 0.60 eV, which makes the least direct gap 3.18 eV, as in HSE06. That is also its band gap.", "The transition across r²SCAN+rVV10's least direct gap, at Γ, is forbidden or nearly so: its Kane energy 2|p|²/m is under 0.01 eV. The first transition at that point whose mean Kane energy is 1 eV or more lies 0.65 eV higher.", "Direct absorption that is under 1 per μm, but can still matter in a thick piece, begins at the least direct gap of 3.18 eV.", "The polarisations' onsets lie close together: their spread, from where one reaches 1 per μm to where all do, is 0.01 eV.", "Up to 10 eV, the mean ε₂, smoothed by 0.1 eV, has peaks of 6.7 at 4.6 eV, 7.4 at 7.1 eV and 7.1 at 8.1 eV.", "Sunlight (AM1.5G) offers 1.1 mA/cm² above the band gap of 3.18 eV, of which a film 500 nm thick on a mirror, with no reflection at its front, absorbs 0.1. With only the radiative loss of a perfect absorber with that gap, a film's efficiency would be 0.2%."]}, "run_times": {"this_property": ["Our DFT code, HSE06 single point with band energies (8 atoms, 50 k-points, bands at 6 k-points): 58 s on 16 vCPUs (Intel Xeon).", "Our DFT code, r²SCAN+rVV10 single point with independent-particle optics (8 atoms, 80 k-points, 82 bands, k·p interpolation between the k-points): 27 s on 4 vCPUs (AMD EPYC).", "Our DFT code, r²SCAN+rVV10 single point with independent-particle optics (8 atoms, 80 k-points, 1 k-point for the optics, 28 empty bands): 13 s on 4 vCPUs (AMD EPYC).", "Together these used 18 vCPU-minutes."]}}